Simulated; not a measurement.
{"film": "amorphous In–Ga–Zn oxide (In:Ga:Zn = 1:3:6)", "defect": "an oxygen vacancy", "method": "Plane-wave PAW DFT in VASP 6.6.1, with the potentials In_d, Ga_d_GW, Zn, O and H, at 450 eV, in a periodic amorphous cell of about 72 metal atoms, made self-consistent at the one k-point (¼, ¼, ¼). Each run begins with a rough one in PBEsol, which in a charged cell gives a BRMIX warning, as it starts from neutral atoms. Every run is a single point at a structure that r²SCAN relaxed in our DFT code, in a cell that a learned potential had quenched. A defect's structure is a minimum from a search about one site. It needn't be the lowest there, nor its charge the stable one. The cell has one defect for about 100 O, and a uniform background cancels any charge. Its O are matched to the perfect film's by the least movement, which also names any vacant site, and a distance from the defect is from the nearest of that site and its H. r²SCAN and LAK are meta-GGAs, and HSE06 is a screened hybrid. A shift is a core electron's binding energy, as XPS sees it, less its element's mean in the perfect cell. An initial-state shift has no hole, and is that of the depth of r²SCAN's 1s level, for the metals too. A shift with the hole comes from the cost in total energy of taking an electron from one atom's O 1s, In 3d, Ga 2p or Zn 2p shell and out of the cell, while the valence electrons relax, without spin, and the atoms and the other core electrons are held. That cost less the 1s level's depth is set against its mean over eight O, or two atoms of that metal, drawn at random from the perfect cell, and the difference is added to the initial-state shift. A defect's cell is aligned with the perfect one on the levels of the half of the atoms that lie furthest from the defect. The atoms described are any hydroxyl's O, the nearest metal to any H on metal and, where electrons are trapped, the nearby metal or pair of metals whose spheres gain most s electrons in r²SCAN. Beside an H, those must also match the metals that hold the electrons in our DFT code. If that leaves no O or no metal, the most changed one is added, which is that within 4 Å whose 1s level the defect moves most, up or down. In, Ga and Zn count as bonded to O within 2.65, 2.35 and 2.5 Å, and to H within 2.45, 2.2 and 2.25, and H to O within 1.3.", "film's_making": "The film is modelled by 8 cubic, periodic and stoichiometric cells of 154 atoms, with no surface and no hydrogen of their own. A learned potential cooled each from a melt, at 10 K/ps from 1,900 to 700 K, at no pressure. r²SCAN relaxed the cells to zero pressure, though a cube keeps a shear stress of about 1 GPa, and aged them: it put a vacancy (neutral, and +2) or a proton at each O, or a hydride beside each metal atom, relaxed, undid that and relaxed again, and kept any form that was over 0.04 eV lower with no O–O or metal–metal bond. A wider search can still find lower ones. A sputtered or ALD film isn't made so, and its structure may differ.", "known_errors": "An initial-state shift can have the wrong sign beside a defect: in our first 450 or so defects, r²SCAN's hole added 0.4 to 1.0 eV at a hydroxyl, and took 0.3 to 1.0 eV from a metal with trapped electrons, 0.2 ± 0.1 from a hydride's metal and 0.1 ± 0.2 from an O beside a vacancy. Beside a charged defect that was alone, with no free carriers, the shifts would be roughly 0.2 eV higher for each positive charge and lower for each negative one, which can be 100% of them, and that isn't added. The few drawn atoms leave the zero of the shifts with a hole unsure by about 0.04 eV, or 8% of a shift of 0.5 eV. In five defects' cells, a cutoff of 600 eV or four k-points moved r²SCAN's shifts by at most 0.01 eV, or 2% of their mean size. Between gases, such shifts were within about 5% of those of PySCF with all electrons, though each metal had only two or three gases. No larger cell was tried, and no second code has repeated a film.", "lab_check": "Against hydroxyls' measured O 1s shifts in eight crystalline hydroxides and oxyhydroxides, r²SCAN's were 14% (0.16 eV) off on average, mostly too small, which passes our bar of 25%. LAK's and HSE06's were 12% off. In amorphous InGaZnO₄, ZnGa₂O₄ and ZnAl₂O₄, seven separations of O 1s from a metal's line, less the same in that metal's own oxide, were 92% (0.23 eV) off in r²SCAN, which misses that bar, though the sources themselves scatter by 0.1 to 0.3 eV. The shifts of metal–metal bonds in GaSe and InSe had the right sign and were 33% too small, but are too few for a test. No shift at a vacancy or a hydride was checked.", "series": "XPS shifts: oxygen vacancies in amorphous In–Ga–Zn oxide (In:Ga:Zn = 1:3:6)", "cell": {"name": "cell 6, site 73", "atoms_with_no_defect": "In7 Ga21 Zn42 O84", "side_Å": 12.43, "film's_density_g/cm³": 5.44}, "charge": "+2", "metals_about_the_vacant_site_in_the_perfect_film": "Ga2Zn2", "atoms_within_4_Å_of_the_defect_or_described_below,_by_their_numbers_in_this_cell,_xyz_in_Å": "the vacant site: 0.00 0.00 0.00; Zn 58: -0.60 -0.31 1.98; O 105: -1.60 -1.35 0.41; Ga 15: -1.63 -1.33 -1.39; Zn 42: -0.96 2.03 -1.17; O 114: 0.06 -1.87 -1.97; O 97: -2.08 0.52 -1.80; O 142: 2.49 1.26 0.34; O 116: 1.20 -0.04 2.73; O 138: 1.99 0.58 -2.47; O 82: 2.82 -1.50 -0.49; Ga 26: 1.50 -2.68 -1.07; Ga 16: 3.08 0.23 -1.04; Zn 53: -0.81 -2.98 1.09; O 84: -2.29 0.53 2.34; O 139: -1.73 2.81 0.45; O 146: 0.88 2.99 -1.43; Zn 49: 0.96 -0.76 -3.30; O 112: -0.52 -2.08 2.84; Ga 19: 2.06 2.99 0.03; Zn 50: 2.99 0.60 2.09; O 121: 0.82 -3.67 0.24; Ga 9: -2.36 2.37 2.16", "about_this_form": ["The film doesn't go back once this defect is undone, so its changes include a lasting rearrangement."], "atoms": [{"line": "O 1s of atom 97", "is": "the most changed O within 4 Å", "neighbours_(and_how_many_O_each_metal_has)": "Ga at 1.96 Å (4 O), Ga at 1.98 Å (4 O), Zn at 1.98 Å (4 O), Zn at 2.24 Å (4 O)", "from_the_defect_Å": 2.81, "in_the_perfect_film": "Ga at 1.81 Å (4 O), Zn at 1.92 Å (5 O), Zn at 1.94 Å (4 O)", "moved_from_there_Å": 0.52, "initial-state_shift_in_r²SCAN_eV": 0.93, "of_which_the_change_from_the_perfect_film_eV": 1.31, "shift_with_the_hole_eV": {"r²SCAN": 0.8, "LAK": 0.83, "HSE06": 0.86}}, {"line": "Zn 2p of atom 42", "is": "the most changed metal within 4 Å", "neighbours": "O at 1.96, 1.98, 1.98 and 2.09 Å; nearest metal Zn at 2.71 Å", "from_the_defect_Å": 2.54, "in_the_perfect_film": "O at 1.92, 1.97, 2.03, 2.16 and 2.33 Å; nearest metal Zn at 2.82 Å", "moved_from_there_Å": 0.23, "initial-state_shift_in_r²SCAN_eV": 0.75, "of_which_the_change_from_the_perfect_film_eV": 0.78, "shift_with_the_hole_eV": {"r²SCAN": 0.74, "LAK": 0.77, "HSE06": 0.82}}], "other_atoms_within_4_Å": {"columns": "the atom (and its neighbours), its distance from the defect in Å, its initial-state shift in r²SCAN, and the change in that from the perfect film, in eV", "rows": ["Zn 58 (4 O) 2.10 0.30 0.04", "O 105 (GaZn2) 2.13 -0.04 0.36", "Ga 15 (4 O) 2.52 0.54 0.52", "O 114 (Ga2Zn, was Ga2Zn2) 2.72 0.42 -0.41", "O 142 (Ga2Zn) 2.81 0.14 -0.30", "O 116 (Zn4) 2.98 -0.04 -0.10", "O 138 (Ga2Zn, was Ga2Zn2) 3.23 0.35 -0.70", "O 82 (Ga2Zn) 3.23 0.33 -0.17", "Ga 26 (4 O) 3.25 -0.07 -0.23", "Ga 16 (4 O) 3.26 0.20 -0.31", "Zn 53 (4 O) 3.28 -0.45 -0.18", "O 84 (Ga2Zn) 3.32 0.36 -0.24", "O 139 (GaZn3) 3.34 0.18 0.22", "O 146 (InGa2Zn) 3.43 1.06 0.15", "Zn 49 (4 O) 3.52 -0.03 -0.39", "O 112 (GaZn3) 3.55 -0.30 -0.41", "Ga 19 (4 O) 3.63 0.03 0.01", "Zn 50 (4 O) 3.70 -0.21 -0.18", "O 121 (GaZn2, was InGaZn) 3.77 -0.61 -0.12", "Ga 9 (4 O) 3.98 -0.42 -0.03"]}, "initial-state_shifts_in_r²SCAN_of_the_cell's_83_O": {"mean_change_from_the_perfect_film_of_the_12_within_4_Å_eV": -0.03, "greatest_eV": {"here": 1.06, "at_the_same_sites_in_the_perfect_film": 1.05}, "number_over_+0.8_eV": {"here": 3, "at_the_same_sites_in_the_perfect_film": 3}}, "rough_addition_to_the_shifts_beside_the_defect_if_it_were_alone,_with_no_background_or_free_carriers,_as_a_point_charge_in_the_film's_calculated_static_permittivity_eV": 0.46, "mean_seconds_for_one_hole_on_16_vCPUs,_with_the_last_two_starting_from_r²SCAN's_orbitals": {"the start in PBEsol": 165, "r²SCAN": 253, "LAK": 369, "HSE06": 2208}, "run_times": ["r²SCAN ground state, with core levels and field gradients, in VASP, 2 runs (153 to 154 atoms): 434 to 593 s each on 16 vCPUs (AMD EPYC, Intel Xeon).", "single points with a core hole in r²SCAN, then LAK, then HSE06, in VASP, 2 runs (153 atoms): 2,505 to 3,488 s each on 16 vCPUs (AMD EPYC, Intel Xeon).", "LAK ground state, with core levels and field gradients, in VASP (153 atoms): 950 s on 16 vCPUs (Intel Xeon).", "HSE06 ground state, with core levels and field gradients, in VASP (153 atoms): 2,451 s on 16 vCPUs (Intel Xeon)."]}